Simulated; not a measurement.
{"formula": "Fr2HfTe3O12", "space_group": "R-3m", "property": "spin–orbit splittings at the band edges", "method": {"name": "r²SCAN with spin–orbit coupling", "program": "dft", "known_error": "In our tests on 11 semiconductors with no atom heavier than tellurium, r²SCAN's split-off energies were typically 5% under the measured ones (in Carrier and Wei, arXiv:cond-mat/0403409), while its gaps are usually too narrow, and its spin splittings have had only one test against measurement (Sakano et al., arXiv:1205.3005)."}, "notes": ["The bands, and so the gap, were made self-consistent with spin–orbit coupling, with no atom moved.", "The crystal has an inversion, which with time reversal keeps every level twofold, so no band's spins are split.", "Coordinates of k are in the reciprocal axes of the conventional cell.", "The remaining notes are on the crystal's structure and ground state.", "Nearly all the compounds of Fr from which the hull is built are copies of like elements' compounds, so a missing competing phase is likelier than usual.", "The gap in r²SCAN is typically 20 to 30% too narrow, by our tests."], "structure": {"cell": {"a": 7.273, "c": 18.223}, "sites": [["Fr", "6c", 0, 0, 0.3736], ["Hf", "3a", 0, 0, 0], ["Te", "9d", 0.5, 0, 0.5], ["O", "18h", 0.1299, 0.8701, 0.1882], ["O", "18h", 0.1324, 0.8676, 0.9333]], "relaxed_in": "r²SCAN", "starting_structure": "a guess, made by putting other elements into another crystal's structure, with its cell estimated from like compounds, by learned potentials and a fit to DFT's volumes"}, "values": {"r²SCAN_gap_without_the_coupling_eV": 2.29, "r²SCAN_gap_with_the_coupling_eV": 2.29, "valence_top_at": "near k = (0.17, 0.01, 1.44)", "conduction_bottom_at": "Γ", "valence_spin_splitting_meV": 0, "valence_spin_splitting_coefficient_α_eV_Å": 0, "conduction_spin_splitting_meV": 0, "conduction_spin_splitting_coefficient_α_eV_Å": 0}, "ground_state": {"method": "r²SCAN", "program": "dft", "energy_above_hull_meV_per_atom": 0, "magnetic_order": "none"}, "notes_on_the_results": {"notes": ["Without the coupling, neither edge is a threefold level that lies clear of the other bands, so no split-off energy is given."]}, "run_times": {"this_property": ["r²SCAN+SOC single point with band energies (18 atoms, 50 k-points, with a search for the band edges over many further k-points): 2.5 min on 16 vCPUs (AMD EPYC)."]}}